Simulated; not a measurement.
{"material": "I4/mmm NbPd₃(112) on P-62m Pd₂Si(11-21)", "family": "joints between two conductors", "design": {"substrate": "Pd2Si", "film": "NbPd3", "fit": 1}, "method": "One abrupt interface between two stoichiometric slabs in vacuum, at 0 K, with the film strained to the substrate. Indices are on the axes of each space group's standard setting. Each crystal was relaxed beforehand in r²SCAN+rVV10 in VASP. The learned potential PET-MAD ranked its faces and endings, and with D3 chose the arrangement, and but for magnetic metals and some other magnets set the film's thinning and inner displacements and each slab's far face, which DFT holds as they are. r²SCAN+rVV10 in our DFT code (PAW, 480 eV, dipole correction) relaxed up to 6 Å on each side of the interface, and the same atoms of each slab alone, for up to three pairs of endings. The values are those of the pair with the highest work of separation less the cost of its two cuts, which is the potential's less what the bare slabs gain in DFT.", "check_against_measurements": {"summary": "The works were compared with published values for 30 pairs. The 6 pairs of solid elements, whose values rest on estimated surface energies, were 0.27 J/m² off (root mean square), but the 24 of a metal on a carbide, nitride or boride, mostly measured as liquid drops and then raised by 28% (the median by which the solid metals' calculated surface energies exceed their liquids' measured surface tensions), were 1.3 J/m² too high on average, and their differences hardly beat predicting none (1.15 against 1.26 J/m²). The work functions of 41 faces, nearly all of elements, were 0.31 eV off, and 0.11 eV too low on average. Works between other compounds, and the distance, are unchecked. About a fifth of the library was added after this comparison: most of its magnets, ordered alloys and semimetals, every crystal of over 24 atoms, and those with Pr, Nd or a noble gas.", "properties": {"work of separation": {"bar": "missed, with an error in a change of 1.18 J/m², against a bar of 0.45 and 1.44 for predicting no change", "least_change_taken_as_resolved": "1.45 J/m²"}, "contact potential": {"bar": "missed, with an error in a change of 0.41 eV, against a bar of 0.30 and 0.82 for predicting no change", "least_change_taken_as_resolved": "0.45 eV"}}}, "warnings": ["Nothing tests how far the two crystals would react in time, or whether this interface could be grown. Other faces, endings or oxygen contents can give very different values."], "substrate": {"formula": "Pd2Si", "space_group": "P-62m", "lattice_lengths_A": [6.466, 6.466, 3.492], "face": "(11-21)", "cells_in_the_ending": 1, "outer_planes_before_relaxing": "Pd₂Si₂, Pd₃ at 0.6 Å, PdSi at 1.2 Å, Pd₂Si₂ at 2.5 Å", "on_the_relaxed_bare_face": "each element's outermost atom lies at a depth of 0.0 Å for Si and 0.0 Å for Pd", "bare_work_function_eV": 5.08}, "film": {"formula": "NbPd3", "space_group": "I4/mmm", "lattice_lengths_A": [3.896, 3.896, 7.995], "face": "(112)", "cells_in_the_ending": 1, "outer_planes_before_relaxing": "NbPd₃, NbPd₃ at 2.3 Å", "on_the_relaxed_bare_face": "each element's outermost atom lies at a depth of 0.0 Å for Pd and 0.2 Å for Nb", "note": "The lattice lengths are the unstrained crystal's, and the bare levels the strained film's.", "bare_work_function_eV": 4.94}, "fit": "2 cells of NbPd₃(112) on 1 of Pd₂Si(11-21), with [3-1-1] along [1-213], in 53.3 Å² and 93 atoms; the film is strained by +1.6% and −2.0% in the plane and +0.3% along its normal", "values": {"work_of_separation_J_per_m2": 3.66, "shortest_distance_across_A": 2.35, "contact_potential_eV": -0.15}, "standard_errors": {}, "definitions": {"work_of_separation_J_per_m2": "The energy to part the interface into two relaxed slabs, with the film still strained.", "shortest_distance_across_A": "The shortest distance between an atom of the substrate and one of the film.", "contact_potential_eV": "The film's work function less the substrate's, on the bare faces that join."}, "search": ["the learned potential PET-MAD, with D3's dispersion, relaxed 32 placings, and has a work of separation of 3.89 J/m² for this one", "Pd₂Si ends, before relaxing and in one cell of its face, in Pd₂Si₂, Pd₃ at 0.6 Å, PdSi at 1.2 Å, Pd₂Si₂ at 2.5 Å", "NbPd₃ ends, before relaxing and in one cell of its face, in NbPd₃, NbPd₃ at 2.3 Å"], "other_endings": [], "bonding": "shortest distance across 2.35 Å (Pd–Si, the film's atom first); contacts within 1.17 times their covalent radii and 0.7 Å of both atoms' shortest: Pd–Si 7.5 per nm² at 2.35–2.46 Å, Pd–Pd 20.6 per nm² at 2.72–3.03 Å, Nb–Pd 7.5 per nm² at 2.79–3.03 Å, Nb–Si 3.8 per nm² at 2.94–2.96 Å", "structure": {"cell_A": [[7.348, 0.0, 0.0], [1.185, 7.252, 0.0], [0.0, 0.0, 38.4]], "symbols": "Si Pd Pd Pd Pd Pd Pd Si Si Si Pd Pd Pd Pd Pd Pd Si Si Si Pd Pd Pd Pd Pd Pd Si Si Si Pd Pd Pd Pd Pd Pd Si Si Si Pd Pd Pd Pd Pd Pd Si Si Nb Pd Pd Pd Nb Pd Pd Pd Nb Pd Pd Pd Nb Pd Pd Pd Nb Pd Pd Pd Nb Pd Pd Pd Nb Pd Pd Pd Nb Pd Pd Pd Nb Pd Pd Pd Nb Pd Pd Pd Nb Pd Pd Pd Nb Pd Pd Pd", "substrate_atoms": 45, "positions_from_the_learned_potential_A": [[1.78, 6.55, 7.36], [3.29, 4.77, 7.34], [5.07, 2.7, 7.84], [0.49, 1.67, 7.78], [6.81, 7.05, 7.78], [8.03, 4.5, 8.34], [2.8, 0.05, 8.34], [5.47, 5.14, 8.27], [2.59, 2.69, 8.27], [6.16, 1.41, 9.53], [1.56, 6.81, 9.75], [3.36, 4.68, 10.12], [6.07, 3.8, 10.2], [3.81, 1.87, 10.2], [6.18, 6.57, 10.52], [1.06, 2.21, 10.52], [3.67, 7.22, 10.82], [0.82, 4.8, 10.82], [4.5, 3.35, 11.98], [6.1, 1.47, 12.01], [1.73, 6.62, 12.48], [4.43, 5.73, 12.53], [2.17, 3.81, 12.53], [3.42, 1.26, 12.94], [6.73, 4.07, 12.95], [0.85, 1.88, 13.08], [6.54, 6.72, 13.08], [2.82, 5.33, 14.32], [4.38, 3.48, 14.44], [6.18, 1.34, 14.87], [1.53, 0.44, 14.84], [7.85, 5.8, 14.84], [1.63, 3.23, 15.26], [5.08, 6.14, 15.26], [6.5, 3.81, 15.5], [3.71, 1.43, 15.51], [7.31, 0.03, 16.8], [2.71, 5.45, 16.8], [4.51, 3.29, 17.29], [7.16, 2.35, 17.38], [5.04, 0.54, 17.39], [7.23, 5.17, 17.41], [2.24, 0.96, 17.41], [4.85, 5.83, 17.74], [1.96, 3.4, 17.74], [6.66, 5.09, 30.84], [1.46, 6.88, 31.06], [4.09, 5.95, 31.02], [5.04, 0.51, 31.01], [3.55, 4.42, 28.84], [5.66, 6.26, 28.75], [0.93, 5.35, 28.73], [6.14, 3.53, 28.73], [7.75, 3.81, 26.48], [5.61, 2.0, 26.48], [5.14, 4.72, 26.48], [7.27, 6.53, 26.48], [4.63, 3.16, 24.25], [6.76, 4.97, 24.23], [5.1, 0.44, 24.23], [4.15, 5.87, 24.21], [5.75, 6.17, 21.96], [3.63, 4.34, 21.91], [6.23, 3.44, 21.99], [1.02, 5.26, 21.96], [5.69, 1.91, 19.71], [7.87, 3.71, 19.73], [7.37, 6.5, 19.75], [5.25, 4.59, 19.71], [2.39, 1.46, 30.84], [4.55, 3.25, 31.06], [7.18, 2.32, 31.02], [1.96, 4.13, 31.01], [6.63, 0.8, 28.84], [1.39, 2.64, 28.75], [4.02, 1.72, 28.73], [3.06, 7.16, 28.73], [3.48, 0.18, 26.48], [2.53, 5.62, 26.48], [0.87, 1.09, 26.48], [3.0, 2.9, 26.48], [1.54, 6.78, 24.24], [2.49, 1.34, 24.23], [2.03, 4.07, 24.21], [7.23, 2.25, 24.23], [1.48, 2.53, 21.95], [6.7, 0.72, 21.98], [3.14, 7.06, 21.96], [4.09, 1.62, 21.99], [2.61, 5.53, 19.68], [3.56, 0.04, 19.73], [3.12, 2.77, 19.71], [0.89, 0.99, 19.74]], "relaxed_positions_A": [[1.78, 6.55, 7.36], [3.29, 4.77, 7.34], [5.07, 2.7, 7.84], [0.49, 1.67, 7.78], [6.81, 7.05, 7.78], [8.03, 4.5, 8.34], [2.8, 0.05, 8.34], [5.47, 5.14, 8.27], [2.59, 2.69, 8.27], [6.16, 1.41, 9.53], [1.56, 6.81, 9.75], [3.36, 4.68, 10.12], [6.07, 3.8, 10.2], [3.81, 1.87, 10.2], [6.18, 6.57, 10.52], [1.06, 2.21, 10.52], [3.67, 7.22, 10.82], [0.82, 4.8, 10.82], [4.5, 3.35, 11.98], [6.1, 1.47, 12.01], [1.73, 6.62, 12.48], [4.43, 5.73, 12.53], [2.17, 3.81, 12.53], [3.42, 1.26, 12.96], [6.74, 4.07, 12.96], [0.83, 1.9, 13.1], [6.53, 6.74, 13.1], [2.81, 5.34, 14.33], [4.38, 3.49, 14.43], [6.18, 1.36, 14.89], [1.52, 0.46, 14.87], [7.84, 5.83, 14.86], [1.64, 3.26, 15.28], [5.05, 6.15, 15.28], [6.49, 3.82, 15.51], [3.71, 1.45, 15.51], [7.33, 0.02, 16.85], [2.71, 5.45, 16.81], [4.54, 3.28, 17.28], [7.19, 2.34, 17.39], [5.06, 0.52, 17.39], [7.19, 5.14, 17.41], [2.29, 0.99, 17.42], [4.86, 5.83, 17.77], [1.97, 3.4, 17.77], [6.69, 5.07, 30.86], [1.5, 6.86, 31.08], [4.13, 5.93, 31.04], [5.07, 0.49, 31.04], [3.58, 4.4, 28.86], [5.69, 6.24, 28.77], [0.97, 5.32, 28.76], [6.18, 3.51, 28.76], [7.78, 3.79, 26.5], [5.64, 1.97, 26.51], [5.17, 4.7, 26.51], [7.3, 6.51, 26.51], [4.64, 3.15, 24.27], [6.78, 4.96, 24.25], [5.12, 0.43, 24.25], [4.17, 5.87, 24.23], [5.77, 6.16, 21.97], [3.65, 4.33, 21.94], [6.25, 3.43, 21.99], [1.04, 5.25, 21.98], [5.7, 1.91, 19.71], [7.88, 3.7, 19.74], [7.38, 6.51, 19.76], [5.27, 4.59, 19.73], [2.43, 1.44, 30.86], [4.58, 3.23, 31.08], [7.21, 2.3, 31.04], [1.99, 4.11, 31.04], [6.66, 0.78, 28.86], [1.42, 2.62, 28.77], [4.05, 1.7, 28.76], [3.1, 7.13, 28.76], [3.51, 0.16, 26.5], [2.56, 5.6, 26.51], [0.9, 1.07, 26.51], [3.04, 2.88, 26.51], [1.56, 6.78, 24.27], [2.51, 1.33, 24.25], [2.04, 4.06, 24.23], [7.25, 2.25, 24.25], [1.5, 2.53, 21.97], [6.72, 0.71, 22.01], [3.16, 7.05, 21.97], [4.11, 1.61, 21.99], [2.62, 5.54, 19.68], [3.58, 0.05, 19.74], [3.12, 2.77, 19.72], [0.89, 1.0, 19.75]], "largest_force_eV_per_A": 0.011}, "run_times": ["structure search with the learned potential PET-MAD and D3 (93 atoms): 235 s on 16 vCPUs (AMD EPYC).", "r²SCAN+rVV10 relaxation of a slab in our DFT code, 3 runs (45 to 93 atoms): 24 to 148 s each on 16 vCPUs (AMD EPYC, Intel Xeon).", "r²SCAN+rVV10 single point of a slab in our DFT code, 3 runs (45 to 93 atoms): 54 to 321 s each on 16 vCPUs (AMD EPYC, Intel Xeon)."]}